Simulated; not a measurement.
{"material": "amorphous Zr₀.₇Sc₀.₃O₁.₁₃N₀.₄₈ on GaN", "family": "amorphous insulators on GaN and silicon carbide", "design": {"channel": "GaN", "host": "Zr", "guest": "Sc", "share": 0.3, "nitrogen": 0.3}, "what": "one periodic stack of amorphous Zr₀.₇Sc₀.₃O₁.₁₃N₀.₄₈ and GaN(0001), with two interfaces", "formula": "Ga120Sc13Zr30H18N143O54", "method": "Quenched from the melt with the learned potential PET-MAD, and partly relaxed in r²SCAN with the channel's inner planes held. The barriers use this stack's line-up, HSE06 edges for the channel, and dielectric-dependent PBE0 edges for the vibrating glass. The channel is two mirrored halves, whose backs are capped with hydrogen and face each other across a gap.", "check_against_measurements": {"summary": "Barriers for holes were compared with 18 photoemission values from three groups, mostly of simple oxides on GaN. A change of insulator within one group's values was 0.63 eV off, against 1.03 eV for predicting no change, but among the metal oxides alone it was hardly better than predicting no change. Barriers for electrons failed the same check (1.6 eV off, no better than no change), and oxynitrides, the interface's own dipole and the other properties are unchecked.", "properties": {"barrier for holes": {"bar": "missed, with an error in a change of 0.63 eV, where 0.5 was allowed and predicting no change gives 1.03", "least_change_taken_as_resolved": "0.65 eV"}}, "failed": {"barrier for electrons": "an error in a change of 1.63 eV, against a bar of 0.50 and 1.60 for predicting no change"}}, "caveats": ["The hybrid's gaps of these glasses can miss those of real films by about 2 eV either way. Silica's is 9.9 eV against a measured 8.9 (Afanas'ev and Stesmans, 2000), and MgO's barriers on GaN are 2.3 eV for holes and 0.1 for electrons, against a measured 1.2 and 2.8 (Supardan and colleagues, 2019)."], "caution": "Some of these results are doubtful; see the notes after them.", "against_photoemission": "This very pair wasn't compared. In the check's ZrO₂ on GaN, the insulator's conduction edge over the channel's valence edge is 0.32 eV below one group's measured value, and the barrier for holes is 0.75 eV above one group's measured value. Nitrogen moves the valence edge, and this design may miss by another amount.", "quench_ps": 13.8, "barriers_ev": {"electrons": 1.559, "holes": -0.798}, "r2scan_gap_at_one_k_point_ev": 1.424, "largest_force_left_ev_angstrom": 0.098, "structure_from_learned_potential": {"lattice_angstrom": [[9.567, 5.524, 0.0], [-9.567, 5.524, 0.0], [0.0, 0.0, 47.335]], "sites_fractional": [["Ga", 0.0033, 0.4999, 0.5926], ["Ga", 0.1696, 0.8323, 0.5923], ["Ga", 0.0008, 0.9992, 0.5936], ["Ga", 0.1685, 0.3317, 0.5915], ["Ga", 0.3375, 0.6648, 0.5945], ["Ga", 0.3349, 0.1646, 0.5931], ["Ga", 0.5036, 0.5004, 0.5941], ["Ga", 0.6689, 0.8359, 0.5909], ["Ga", 0.5001, 0.9982, 0.5926], ["Ga", 0.6679, 0.3299, 0.5921], ["Ga", 0.8377, 0.6658, 0.5892], ["Ga", 0.8349, 0.1649, 0.5921], ["N", 0.1704, 0.6656, 0.5797], ["N", 0.3344, 0.9989, 0.5791], ["N", 0.1682, 0.1645, 0.5792], ["N", 0.3366, 0.4985, 0.5797], ["N", 0.4995, 0.8325, 0.579], ["N", 0.5016, 0.3327, 0.58], ["N", 0.6694, 0.6674, 0.5788], ["N", 0.8368, 0.0012, 0.5787], ["N", 0.6682, 0.1645, 0.5793], ["N", 0.8352, 0.4955, 0.5786], ["N", 0.0044, 0.8347, 0.5787], ["N", 0.0007, 0.3321, 0.5792], ["Ga", 0.1676, 0.6666, 0.5382], ["Ga", 0.3335, 0.0, 0.5378], ["Ga", 0.1669, 0.1661, 0.538], ["Ga", 0.3341, 0.5002, 0.5382], ["Ga", 0.4992, 0.8331, 0.5378], ["Ga", 0.4999, 0.3334, 0.5382], ["Ga", 0.6663, 0.6664, 0.5375], ["Ga", 0.8342, 0.0004, 0.5376], ["Ga", 0.6668, 0.1662, 0.5378], ["Ga", 0.8337, 0.4987, 0.5373], ["Ga", 0.0014, 0.8345, 0.5375], ["Ga", 1.0, 0.3332, 0.5378], ["N", 0.0, 0.5, 0.5244], ["N", 0.1667, 0.8333, 0.5244], ["N", 0.0, 0.0, 0.5244], ["N", 0.1667, 0.3333, 0.5244], ["N", 0.3333, 0.6667, 0.5244], ["N", 0.3333, 0.1667, 0.5244], ["N", 0.5, 0.5, 0.5244], ["N", 0.6667, 0.8333, 0.5244], ["N", 0.5, 0.0, 0.5244], ["N", 0.6667, 0.3333, 0.5244], ["N", 0.8333, 0.6667, 0.5244], ["N", 0.8333, 0.1667, 0.5244], ["Ga", 0.0, 0.5, 0.483], ["Ga", 0.1667, 0.8333, 0.483], ["Ga", 0.0, 0.0, 0.483], ["Ga", 0.1667, 0.3333, 0.483], ["Ga", 0.3333, 0.6667, 0.483], ["Ga", 0.3333, 0.1667, 0.483], ["Ga", 0.5, 0.5, 0.483], ["Ga", 0.6667, 0.8333, 0.483], ["Ga", 0.5, 0.0, 0.483], ["Ga", 0.6667, 0.3333, 0.483], ["Ga", 0.8333, 0.6667, 0.483], ["Ga", 0.8333, 0.1667, 0.483], ["N", 0.1667, 0.6667, 0.4695], ["N", 0.3333, 1.0, 0.4695], ["N", 0.1667, 0.1667, 0.4695], ["N", 0.3333, 0.5, 0.4695], ["N", 0.5, 0.8333, 0.4695], ["N", 0.5, 0.3333, 0.4695], ["N", 0.6667, 0.6667, 0.4695], ["N", 0.8333, 1.0, 0.4695], ["N", 0.6667, 0.1667, 0.4695], ["N", 0.8333, 0.5, 0.4695], ["N", 0.0, 0.8333, 0.4695], ["N", 1.0, 0.3333, 0.4695], ["Ga", 0.1667, 0.6667, 0.4281], ["Ga", 0.3333, 1.0, 0.4281], ["Ga", 0.1667, 0.1667, 0.4281], ["Ga", 0.3333, 0.5, 0.4281], ["Ga", 0.5, 0.8333, 0.4281], ["Ga", 0.5, 0.3333, 0.4281], ["Ga", 0.6667, 0.6667, 0.4281], ["Ga", 0.8333, 1.0, 0.4281], ["Ga", 0.6667, 0.1667, 0.4281], ["Ga", 0.8333, 0.5, 0.4281], ["Ga", 0.0, 0.8333, 0.4281], ["Ga", 1.0, 0.3333, 0.4281], ["N", 0.0, 0.5, 0.4146], ["N", 0.1667, 0.8333, 0.4146], ["N", 0.0, 0.0, 0.4146], ["N", 0.1667, 0.3333, 0.4146], ["N", 0.3333, 0.6667, 0.4146], ["N", 0.3333, 0.1667, 0.4146], ["N", 0.5, 0.5, 0.4146], ["N", 0.6667, 0.8333, 0.4146], ["N", 0.5, 0.0, 0.4146], ["N", 0.6667, 0.3333, 0.4146], ["N", 0.8333, 0.6667, 0.4146], ["N", 0.8333, 0.1667, 0.4146], ["Ga", 0.0, 0.5, 0.3733], ["Ga", 0.1667, 0.8333, 0.3733], ["Ga", 0.0, 0.0, 0.3733], ["Ga", 0.1667, 0.3333, 0.3733], ["Ga", 0.3333, 0.6667, 0.3733], ["Ga", 0.3333, 0.1667, 0.3733], ["Ga", 0.5, 0.5, 0.3733], ["Ga", 0.6667, 0.8333, 0.3733], ["Ga", 0.5, 0.0, 0.3733], ["Ga", 0.6667, 0.3333, 0.3733], ["Ga", 0.8333, 0.6667, 0.3733], ["Ga", 0.8333, 0.1667, 0.3733], ["N", 0.1667, 0.6667, 0.3598], ["N", 0.3333, 1.0, 0.3598], ["N", 0.1667, 0.1667, 0.3598], ["N", 0.3333, 0.5, 0.3598], ["N", 0.5, 0.8333, 0.3598], ["N", 0.5, 0.3333, 0.3598], ["N", 0.6667, 0.6667, 0.3598], ["N", 0.8333, 1.0, 0.3598], ["N", 0.6667, 0.1667, 0.3598], ["N", 0.8333, 0.5, 0.3598], ["N", 0.0, 0.8333, 0.3598], ["N", 1.0, 0.3333, 0.3598], ["H", 0.3333, 1.0, 0.3382], ["H", 0.1667, 0.1667, 0.3382], ["H", 0.3333, 0.5, 0.3382], ["H", 0.5, 0.8333, 0.3382], ["H", 0.6667, 0.6667, 0.3382], ["H", 0.6667, 0.1667, 0.3382], ["H", 0.8333, 0.5, 0.3382], ["H", 0.0, 0.8333, 0.3382], ["H", 1.0, 0.3333, 0.3382], ["Ga", 0.996, 0.5014, 0.003], ["Ga", 0.1707, 0.8457, 0.9984], ["Ga", 0.0021, 0.0067, 0.0073], ["Ga", 0.1679, 0.3425, 0.9968], ["Ga", 0.3353, 0.6703, 0.0064], ["Ga", 0.3408, 0.1772, 0.997], ["Ga", 0.5009, 0.5037, 0.9989], ["Ga", 0.6692, 0.8377, 0.9987], ["Ga", 0.5084, 0.0136, 0.9973], ["Ga", 0.6698, 0.3419, 0.002], ["Ga", 0.8322, 0.669, 0.0005], ["Ga", 0.8407, 0.1757, 0.0013], ["N", 0.1682, 0.6752, 0.0119], ["N", 0.3381, 0.0072, 0.0116], ["N", 0.1706, 0.1749, 0.0122], ["N", 0.3346, 0.5034, 0.0139], ["N", 0.5027, 0.8413, 0.0119], ["N", 0.4991, 0.339, 0.0141], ["N", 0.6668, 0.6717, 0.0131], ["N", 0.833, 0.0031, 0.0141], ["N", 0.6723, 0.1733, 0.0139], ["N", 0.8349, 0.5082, 0.0157], ["N", 0.0026, 0.838, 0.0135], ["N", 0.0054, 0.34, 0.0147], ["Ga", 0.1658, 0.6679, 0.0554], ["Ga", 0.3347, 0.0018, 0.0538], ["Ga", 0.17, 0.1702, 0.0548], ["Ga", 0.3336, 0.4984, 0.0553], ["Ga", 0.5023, 0.8365, 0.0549], ["Ga", 0.4996, 0.334, 0.0548], ["Ga", 0.6661, 0.6666, 0.0545], ["Ga", 0.8317, 0.0001, 0.0559], ["Ga", 0.6672, 0.1675, 0.055], ["Ga", 0.8326, 0.5005, 0.056], ["Ga", 0.0001, 0.8321, 0.0556], ["Ga", 0.0012, 0.3335, 0.0554], ["N", 0.0, 0.5, 0.0684], ["N", 0.1667, 0.8333, 0.0684], ["N", 0.0, 0.0, 0.0684], ["N", 0.1667, 0.3333, 0.0684], ["N", 0.3333, 0.6667, 0.0684], ["N", 0.3333, 0.1667, 0.0684], ["N", 0.5, 0.5, 0.0684], ["N", 0.6667, 0.8333, 0.0684], ["N", 0.5, 0.0, 0.0684], ["N", 0.6667, 0.3333, 0.0684], ["N", 0.8333, 0.6667, 0.0684], ["N", 0.8333, 0.1667, 0.0684], ["Ga", 0.0, 0.5, 0.1097], ["Ga", 0.1667, 0.8333, 0.1097], ["Ga", 0.0, 0.0, 0.1097], ["Ga", 0.1667, 0.3333, 0.1097], ["Ga", 0.3333, 0.6667, 0.1097], ["Ga", 0.3333, 0.1667, 0.1097], ["Ga", 0.5, 0.5, 0.1097], ["Ga", 0.6667, 0.8333, 0.1097], ["Ga", 0.5, 0.0, 0.1097], ["Ga", 0.6667, 0.3333, 0.1097], ["Ga", 0.8333, 0.6667, 0.1097], ["Ga", 0.8333, 0.1667, 0.1097], ["N", 0.1667, 0.6667, 0.1233], ["N", 0.3333, 1.0, 0.1233], ["N", 0.1667, 0.1667, 0.1233], ["N", 0.3333, 0.5, 0.1233], ["N", 0.5, 0.8333, 0.1233], ["N", 0.5, 0.3333, 0.1233], ["N", 0.6667, 0.6667, 0.1233], ["N", 0.8333, 1.0, 0.1233], ["N", 0.6667, 0.1667, 0.1233], ["N", 0.8333, 0.5, 0.1233], ["N", 0.0, 0.8333, 0.1233], ["N", 1.0, 0.3333, 0.1233], ["Ga", 0.1667, 0.6667, 0.1646], ["Ga", 0.3333, 1.0, 0.1646], ["Ga", 0.1667, 0.1667, 0.1646], ["Ga", 0.3333, 0.5, 0.1646], ["Ga", 0.5, 0.8333, 0.1646], ["Ga", 0.5, 0.3333, 0.1646], ["Ga", 0.6667, 0.6667, 0.1646], ["Ga", 0.8333, 1.0, 0.1646], ["Ga", 0.6667, 0.1667, 0.1646], ["Ga", 0.8333, 0.5, 0.1646], ["Ga", 0.0, 0.8333, 0.1646], ["Ga", 1.0, 0.3333, 0.1646], ["N", 0.0, 0.5, 0.1781], ["N", 0.1667, 0.8333, 0.1781], ["N", 0.0, 0.0, 0.1781], ["N", 0.1667, 0.3333, 0.1781], ["N", 0.3333, 0.6667, 0.1781], ["N", 0.3333, 0.1667, 0.1781], ["N", 0.5, 0.5, 0.1781], ["N", 0.6667, 0.8333, 0.1781], ["N", 0.5, 0.0, 0.1781], ["N", 0.6667, 0.3333, 0.1781], ["N", 0.8333, 0.6667, 0.1781], ["N", 0.8333, 0.1667, 0.1781], ["Ga", 0.0, 0.5, 0.2195], ["Ga", 0.1667, 0.8333, 0.2195], ["Ga", 0.0, 0.0, 0.2195], ["Ga", 0.1667, 0.3333, 0.2195], ["Ga", 0.3333, 0.6667, 0.2195], ["Ga", 0.3333, 0.1667, 0.2195], ["Ga", 0.5, 0.5, 0.2195], ["Ga", 0.6667, 0.8333, 0.2195], ["Ga", 0.5, 0.0, 0.2195], ["Ga", 0.6667, 0.3333, 0.2195], ["Ga", 0.8333, 0.6667, 0.2195], ["Ga", 0.8333, 0.1667, 0.2195], ["N", 0.1667, 0.6667, 0.233], ["N", 0.3333, 1.0, 0.233], ["N", 0.1667, 0.1667, 0.233], ["N", 0.3333, 0.5, 0.233], ["N", 0.5, 0.8333, 0.233], ["N", 0.5, 0.3333, 0.233], ["N", 0.6667, 0.6667, 0.233], ["N", 0.8333, 1.0, 0.233], ["N", 0.6667, 0.1667, 0.233], ["N", 0.8333, 0.5, 0.233], ["N", 0.0, 0.8333, 0.233], ["N", 1.0, 0.3333, 0.233], ["H", 0.3333, 1.0, 0.2545], ["H", 0.1667, 0.1667, 0.2545], ["H", 0.3333, 0.5, 0.2545], ["H", 0.5, 0.8333, 0.2545], ["H", 0.6667, 0.6667, 0.2545], ["H", 0.6667, 0.1667, 0.2545], ["H", 0.8333, 0.5, 0.2545], ["H", 0.0, 0.8333, 0.2545], ["H", 1.0, 0.3333, 0.2545], ["O", 0.3235, 0.4533, 0.8963], ["O", 0.1283, 0.0983, 0.8225], ["O", 0.1517, 0.9807, 0.6793], ["Zr", 0.1543, 0.8398, 0.716], ["Sc", 0.3704, 0.6289, 0.8258], ["Zr", 0.0084, 0.3632, 0.9386], ["N", 0.9576, 0.6654, 0.7347], ["N", 0.213, 0.3135, 0.7396], ["Zr", 0.0064, 0.3313, 0.6549], ["O", 0.0291, 0.6823, 0.6802], ["N", 0.3181, 0.8351, 0.6846], ["O", 0.1113, 0.5483, 0.7931], ["Sc", 0.8267, 0.1882, 0.7165], ["Sc", 0.6974, 0.6677, 0.7085], ["N", 0.2948, 0.9578, 0.846], ["N", 0.9593, 0.7468, 0.8404], ["O", 0.8301, 0.1651, 0.6329], ["Zr", 0.4093, 0.94, 0.8767], ["Zr", 0.1621, 0.2669, 0.8747], ["N", 0.3501, 0.1894, 0.9572], ["O", 0.061, 0.7535, 0.7862], ["O", 0.1153, 0.5887, 0.92], ["O", 0.5311, 0.3743, 0.9106], ["N", 0.7486, 0.2351, 0.9174], ["Zr", 0.6954, 0.5078, 0.6504], ["O", 0.5323, 0.8219, 0.7445], ["O", 0.8271, 0.3618, 0.8551], ["Sc", 0.7099, 0.0411, 0.9404], ["Sc", 0.8166, 0.9798, 0.6583], ["Sc", 0.6899, 0.3822, 0.8182], ["O", 0.8609, 0.649, 0.6282], ["O", 0.6651, 0.8532, 0.6299], ["O", 0.1363, 0.4882, 0.6835], ["Zr", 0.2329, 0.0424, 0.9303], ["N", 0.1737, 0.3711, 0.9579], ["O", 0.875, 0.1772, 0.9629], ["Zr", 0.6349, 0.8242, 0.8738], ["Zr", 0.202, 0.6781, 0.657], ["Sc", 0.1705, 0.1611, 0.6525], ["N", 0.5972, 0.0312, 0.8572], ["O", 0.6664, 0.3616, 0.9645], ["O", 0.145, 0.8527, 0.9579], ["Zr", 0.79, 0.1815, 0.8783], ["Zr", 0.3246, 0.1451, 0.8307], ["Sc", 0.2087, 0.5616, 0.8857], ["N", 0.9555, 0.1975, 0.8526], ["N", 0.6941, 0.5175, 0.8503], ["N", 0.785, 0.7733, 0.6727], ["O", 0.8376, 0.6765, 0.9614], ["O", 0.662, 0.0893, 0.7395], ["N", 0.5385, 0.5262, 0.6342], ["O", 0.5478, 0.0483, 0.9592], ["O", 0.0247, 0.4953, 0.6321], ["Zr", 0.9312, 0.0614, 0.8182], ["Zr", 0.6545, 0.1515, 0.6587], ["O", 0.214, 0.4527, 0.846], ["O", 0.6812, 0.8496, 0.9596], ["Zr", 0.7775, 0.7144, 0.8236], ["N", 0.1766, 0.1605, 0.909], ["N", 0.6278, 0.6777, 0.8995], ["O", 0.321, 0.1494, 0.6324], ["O", 0.8363, 0.3159, 0.6812], ["Zr", 0.5287, 0.6859, 0.6533], ["Zr", 0.0009, 0.6623, 0.9406], ["N", 0.3787, 0.8119, 0.8079], ["Zr", 0.0981, 0.1315, 0.7183], ["Zr", 0.5383, 0.0193, 0.8144], ["Zr", 0.9784, 0.8213, 0.6547], ["Sc", 0.336, 0.0015, 0.6578], ["O", 0.3986, 0.7512, 0.8783], ["O", 0.3982, 0.0489, 0.91], ["O", 0.4992, 0.1181, 0.686], ["O", 0.9115, 0.3938, 0.7381], ["O", 0.0293, 0.2653, 0.7978], ["Zr", 0.9076, 0.5131, 0.7056], ["Zr", 0.5016, 0.9524, 0.7128], ["O", 0.4896, 0.6033, 0.6957], ["Zr", 0.8981, 0.5838, 0.8674], ["O", 0.3604, 0.2977, 0.8573], ["O", 0.1724, 0.8262, 0.6326], ["O", 0.55, 0.6594, 0.8419], ["Zr", 0.7339, 0.9423, 0.7604], ["N", 0.3541, 0.6664, 0.6345], ["N", 0.1083, 0.9725, 0.7367], ["O", 0.7382, 0.9912, 0.9011], ["O", 0.2356, 0.566, 0.7393], ["O", 0.6759, 0.3337, 0.6325], ["O", 0.7729, 0.798, 0.7389], ["O", 0.2472, 0.2847, 0.6868], ["O", 0.3192, 0.8721, 0.7407], ["Zr", 0.5754, 0.2394, 0.9335], ["O", 0.8493, 0.3754, 0.8009], ["O", 0.9776, 0.1547, 0.6815], ["N", 0.6723, 0.0077, 0.6843], ["O", 0.8012, 0.8926, 0.8473], ["O", 0.7151, 0.0335, 0.7977], ["Sc", 0.6682, 0.6745, 0.9412], ["O", 0.1444, 0.3077, 0.6308], ["Zr", 0.2838, 0.4634, 0.7079], ["Zr", 0.0031, 0.3894, 0.8302], ["Sc", 0.3309, 0.3592, 0.9348], ["O", 0.91, 0.0914, 0.7383], ["O", 0.5, 0.0251, 0.6314], ["Sc", 0.9488, 0.8261, 0.7615], ["Zr", 0.1772, 0.4126, 0.7717], ["O", 0.0478, 0.3471, 0.8975], ["O", 0.966, 0.4928, 0.9645], ["O", 0.7206, 0.4984, 0.6935], ["O", 0.7748, 0.5648, 0.7915], ["O", 0.4964, 0.5232, 0.9601], ["O", 0.3599, 0.5518, 0.7879], ["Sc", 0.3493, 0.7359, 0.7652], ["Zr", 0.5313, 0.4897, 0.8771], ["N", 0.8456, 0.8822, 0.7913], ["Zr", 0.1485, 0.7646, 0.8246], ["Zr", 0.9386, 0.5426, 0.7733], ["N", 0.0913, 0.5996, 0.8529], ["N", 0.9903, 0.987, 0.6336], ["O", 0.9148, 0.6705, 0.9057], ["N", 0.507, 0.1922, 0.8102]]}, "structure_after_r2scan": {"lattice_angstrom": [[9.567, 5.524, 0.0], [-9.567, 5.524, 0.0], [0.0, 0.0, 47.335]], "sites_fractional": [["Ga", 1.0, 0.4968, 0.593], ["Ga", 0.1666, 0.8295, 0.5927], ["Ga", 0.9972, 0.9957, 0.594], ["Ga", 0.1651, 0.3287, 0.592], ["Ga", 0.334, 0.6624, 0.5943], ["Ga", 0.3315, 0.1617, 0.5935], ["Ga", 0.5007, 0.4985, 0.5942], ["Ga", 0.6659, 0.8333, 0.5911], ["Ga", 0.4971, 0.9961, 0.593], ["Ga", 0.6651, 0.3281, 0.5929], ["Ga", 0.8345, 0.6633, 0.5897], ["Ga", 0.8313, 0.1622, 0.5926], ["N", 0.1669, 0.6631, 0.5796], ["N", 0.3316, 0.9964, 0.5792], ["N", 0.1653, 0.162, 0.5793], ["N", 0.3333, 0.4956, 0.5797], ["N", 0.497, 0.8309, 0.5789], ["N", 0.4989, 0.3302, 0.5802], ["N", 0.6672, 0.6656, 0.5787], ["N", 0.8337, 0.9991, 0.5788], ["N", 0.6653, 0.163, 0.5795], ["N", 0.8323, 0.4933, 0.5788], ["N", 0.0017, 0.8315, 0.5789], ["N", 0.9978, 0.3293, 0.5792], ["Ga", 0.1671, 0.6664, 0.5384], ["Ga", 0.3331, 0.9997, 0.5381], ["Ga", 0.1665, 0.1658, 0.5383], ["Ga", 0.3336, 0.4997, 0.5384], ["Ga", 0.499, 0.8331, 0.538], ["Ga", 0.4995, 0.3331, 0.5386], ["Ga", 0.6662, 0.6664, 0.5377], ["Ga", 0.8339, 0.0002, 0.5379], ["Ga", 0.6665, 0.1661, 0.5381], ["Ga", 0.8334, 0.4984, 0.5377], ["Ga", 0.001, 0.8341, 0.5378], ["Ga", 0.9997, 0.3328, 0.538], ["N", 0.0, 0.5, 0.5244], ["N", 0.1667, 0.8333, 0.5244], ["N", 0.0, 0.0, 0.5244], ["N", 0.1667, 0.3333, 0.5244], ["N", 0.3333, 0.6667, 0.5244], ["N", 0.3333, 0.1667, 0.5244], ["N", 0.5, 0.5, 0.5244], ["N", 0.6667, 0.8333, 0.5244], ["N", 0.5, 0.0, 0.5244], ["N", 0.6667, 0.3333, 0.5244], ["N", 0.8333, 0.6667, 0.5244], ["N", 0.8333, 0.1667, 0.5244], ["Ga", 0.0, 0.5, 0.483], ["Ga", 0.1667, 0.8333, 0.483], ["Ga", 0.0, 0.0, 0.483], ["Ga", 0.1667, 0.3333, 0.483], ["Ga", 0.3333, 0.6667, 0.483], ["Ga", 0.3333, 0.1667, 0.483], ["Ga", 0.5, 0.5, 0.483], ["Ga", 0.6667, 0.8333, 0.483], ["Ga", 0.5, 0.0, 0.483], ["Ga", 0.6667, 0.3333, 0.483], ["Ga", 0.8333, 0.6667, 0.483], ["Ga", 0.8333, 0.1667, 0.483], ["N", 0.1667, 0.6667, 0.4695], ["N", 0.3333, 1.0, 0.4695], ["N", 0.1667, 0.1667, 0.4695], ["N", 0.3333, 0.5, 0.4695], ["N", 0.5, 0.8333, 0.4695], ["N", 0.5, 0.3333, 0.4695], ["N", 0.6667, 0.6667, 0.4695], ["N", 0.8333, 1.0, 0.4695], ["N", 0.6667, 0.1667, 0.4695], ["N", 0.8333, 0.5, 0.4695], ["N", 0.0, 0.8333, 0.4695], ["N", 1.0, 0.3333, 0.4695], ["Ga", 0.1667, 0.6667, 0.4281], ["Ga", 0.3333, 1.0, 0.4281], ["Ga", 0.1667, 0.1667, 0.4281], ["Ga", 0.3333, 0.5, 0.4281], ["Ga", 0.5, 0.8333, 0.4281], ["Ga", 0.5, 0.3333, 0.4281], ["Ga", 0.6667, 0.6667, 0.4281], ["Ga", 0.8333, 1.0, 0.4281], ["Ga", 0.6667, 0.1667, 0.4281], ["Ga", 0.8333, 0.5, 0.4281], ["Ga", 0.0, 0.8333, 0.4281], ["Ga", 1.0, 0.3333, 0.4281], ["N", 0.0, 0.5, 0.4146], ["N", 0.1667, 0.8333, 0.4146], ["N", 0.0, 0.0, 0.4146], ["N", 0.1667, 0.3333, 0.4146], ["N", 0.3333, 0.6667, 0.4146], ["N", 0.3333, 0.1667, 0.4146], ["N", 0.5, 0.5, 0.4146], ["N", 0.6667, 0.8333, 0.4146], ["N", 0.5, 0.0, 0.4146], ["N", 0.6667, 0.3333, 0.4146], ["N", 0.8333, 0.6667, 0.4146], ["N", 0.8333, 0.1667, 0.4146], ["Ga", 0.0, 0.5, 0.3733], ["Ga", 0.1667, 0.8333, 0.3733], ["Ga", 0.0, 0.0, 0.3733], ["Ga", 0.1667, 0.3333, 0.3733], ["Ga", 0.3333, 0.6667, 0.3733], ["Ga", 0.3333, 0.1667, 0.3733], ["Ga", 0.5, 0.5, 0.3733], ["Ga", 0.6667, 0.8333, 0.3733], ["Ga", 0.5, 0.0, 0.3733], ["Ga", 0.6667, 0.3333, 0.3733], ["Ga", 0.8333, 0.6667, 0.3733], ["Ga", 0.8333, 0.1667, 0.3733], ["N", 0.1667, 0.6667, 0.3598], ["N", 0.3333, 1.0, 0.3598], ["N", 0.1667, 0.1667, 0.3598], ["N", 0.3333, 0.5, 0.3598], ["N", 0.5, 0.8333, 0.3598], ["N", 0.5, 0.3333, 0.3598], ["N", 0.6667, 0.6667, 0.3598], ["N", 0.8333, 1.0, 0.3598], ["N", 0.6667, 0.1667, 0.3598], ["N", 0.8333, 0.5, 0.3598], ["N", 0.0, 0.8333, 0.3598], ["N", 1.0, 0.3333, 0.3598], ["H", 0.3333, 1.0, 0.3382], ["H", 0.1667, 0.1667, 0.3382], ["H", 0.3333, 0.5, 0.3382], ["H", 0.5, 0.8333, 0.3382], ["H", 0.6667, 0.6667, 0.3382], ["H", 0.6667, 0.1667, 0.3382], ["H", 0.8333, 0.5, 0.3382], ["H", 0.0, 0.8333, 0.3382], ["H", 1.0, 0.3333, 0.3382], ["Ga", 0.9944, 0.4974, 0.0025], ["Ga", 0.169, 0.8424, 0.9976], ["Ga", 0.0008, 0.0051, 0.0064], ["Ga", 0.1664, 0.3395, 0.9958], ["Ga", 0.3339, 0.6674, 0.0055], ["Ga", 0.3397, 0.1741, 0.9964], ["Ga", 0.4993, 0.5002, 0.9983], ["Ga", 0.6679, 0.8336, 0.9985], ["Ga", 0.5074, 0.0105, 0.9973], ["Ga", 0.6687, 0.3396, 0.0014], ["Ga", 0.8315, 0.6668, 0.0005], ["Ga", 0.8392, 0.1723, 0.0008], ["N", 0.1667, 0.6724, 0.012], ["N", 0.3365, 0.0037, 0.0116], ["N", 0.1699, 0.1725, 0.0122], ["N", 0.3336, 0.5012, 0.0136], ["N", 0.5015, 0.8383, 0.0121], ["N", 0.4984, 0.3364, 0.0139], ["N", 0.6655, 0.6682, 0.0133], ["N", 0.8314, 0.9999, 0.0143], ["N", 0.6716, 0.1714, 0.0139], ["N", 0.8341, 0.5056, 0.0156], ["N", 0.0021, 0.8368, 0.0133], ["N", 0.0041, 0.3369, 0.0146], ["Ga", 0.1656, 0.6677, 0.0549], ["Ga", 0.3344, 0.0013, 0.0534], ["Ga", 0.1698, 0.17, 0.0543], ["Ga", 0.3334, 0.4981, 0.0548], ["Ga", 0.5019, 0.836, 0.0545], ["Ga", 0.4994, 0.3337, 0.0544], ["Ga", 0.6658, 0.6661, 0.0543], ["Ga", 0.8316, 0.9999, 0.0555], ["Ga", 0.6673, 0.1675, 0.0546], ["Ga", 0.8324, 0.5001, 0.0557], ["Ga", 0.0001, 0.8322, 0.0552], ["Ga", 0.0011, 0.3332, 0.055], ["N", 0.0, 0.5, 0.0684], ["N", 0.1667, 0.8333, 0.0684], ["N", 0.0, 0.0, 0.0684], ["N", 0.1667, 0.3333, 0.0684], ["N", 0.3333, 0.6667, 0.0684], ["N", 0.3333, 0.1667, 0.0684], ["N", 0.5, 0.5, 0.0684], ["N", 0.6667, 0.8333, 0.0684], ["N", 0.5, 0.0, 0.0684], ["N", 0.6667, 0.3333, 0.0684], ["N", 0.8333, 0.6667, 0.0684], ["N", 0.8333, 0.1667, 0.0684], ["Ga", 0.0, 0.5, 0.1097], ["Ga", 0.1667, 0.8333, 0.1097], ["Ga", 0.0, 0.0, 0.1097], ["Ga", 0.1667, 0.3333, 0.1097], ["Ga", 0.3333, 0.6667, 0.1097], ["Ga", 0.3333, 0.1667, 0.1097], ["Ga", 0.5, 0.5, 0.1097], ["Ga", 0.6667, 0.8333, 0.1097], ["Ga", 0.5, 0.0, 0.1097], ["Ga", 0.6667, 0.3333, 0.1097], ["Ga", 0.8333, 0.6667, 0.1097], ["Ga", 0.8333, 0.1667, 0.1097], ["N", 0.1667, 0.6667, 0.1233], ["N", 0.3333, 1.0, 0.1233], ["N", 0.1667, 0.1667, 0.1233], ["N", 0.3333, 0.5, 0.1233], ["N", 0.5, 0.8333, 0.1233], ["N", 0.5, 0.3333, 0.1233], ["N", 0.6667, 0.6667, 0.1233], ["N", 0.8333, 1.0, 0.1233], ["N", 0.6667, 0.1667, 0.1233], ["N", 0.8333, 0.5, 0.1233], ["N", 0.0, 0.8333, 0.1233], ["N", 1.0, 0.3333, 0.1233], ["Ga", 0.1667, 0.6667, 0.1646], ["Ga", 0.3333, 1.0, 0.1646], ["Ga", 0.1667, 0.1667, 0.1646], ["Ga", 0.3333, 0.5, 0.1646], ["Ga", 0.5, 0.8333, 0.1646], ["Ga", 0.5, 0.3333, 0.1646], ["Ga", 0.6667, 0.6667, 0.1646], ["Ga", 0.8333, 1.0, 0.1646], ["Ga", 0.6667, 0.1667, 0.1646], ["Ga", 0.8333, 0.5, 0.1646], ["Ga", 0.0, 0.8333, 0.1646], ["Ga", 1.0, 0.3333, 0.1646], ["N", 0.0, 0.5, 0.1781], ["N", 0.1667, 0.8333, 0.1781], ["N", 0.0, 0.0, 0.1781], ["N", 0.1667, 0.3333, 0.1781], ["N", 0.3333, 0.6667, 0.1781], ["N", 0.3333, 0.1667, 0.1781], ["N", 0.5, 0.5, 0.1781], ["N", 0.6667, 0.8333, 0.1781], ["N", 0.5, 0.0, 0.1781], ["N", 0.6667, 0.3333, 0.1781], ["N", 0.8333, 0.6667, 0.1781], ["N", 0.8333, 0.1667, 0.1781], ["Ga", 0.0, 0.5, 0.2195], ["Ga", 0.1667, 0.8333, 0.2195], ["Ga", 0.0, 0.0, 0.2195], ["Ga", 0.1667, 0.3333, 0.2195], ["Ga", 0.3333, 0.6667, 0.2195], ["Ga", 0.3333, 0.1667, 0.2195], ["Ga", 0.5, 0.5, 0.2195], ["Ga", 0.6667, 0.8333, 0.2195], ["Ga", 0.5, 0.0, 0.2195], ["Ga", 0.6667, 0.3333, 0.2195], ["Ga", 0.8333, 0.6667, 0.2195], ["Ga", 0.8333, 0.1667, 0.2195], ["N", 0.1667, 0.6667, 0.233], ["N", 0.3333, 1.0, 0.233], ["N", 0.1667, 0.1667, 0.233], ["N", 0.3333, 0.5, 0.233], ["N", 0.5, 0.8333, 0.233], ["N", 0.5, 0.3333, 0.233], ["N", 0.6667, 0.6667, 0.233], ["N", 0.8333, 1.0, 0.233], ["N", 0.6667, 0.1667, 0.233], ["N", 0.8333, 0.5, 0.233], ["N", 0.0, 0.8333, 0.233], ["N", 1.0, 0.3333, 0.233], ["H", 0.3333, 1.0, 0.2545], ["H", 0.1667, 0.1667, 0.2545], ["H", 0.3333, 0.5, 0.2545], ["H", 0.5, 0.8333, 0.2545], ["H", 0.6667, 0.6667, 0.2545], ["H", 0.6667, 0.1667, 0.2545], ["H", 0.8333, 0.5, 0.2545], ["H", 0.0, 0.8333, 0.2545], ["H", 1.0, 0.3333, 0.2545], ["O", 0.3202, 0.4375, 0.8952], ["O", 0.1233, 0.1012, 0.8326], ["O", 0.143, 0.9741, 0.6799], ["Zr", 0.1483, 0.8278, 0.7167], ["Sc", 0.3646, 0.6135, 0.8261], ["Zr", 0.9998, 0.3507, 0.9372], ["N", 0.9617, 0.6549, 0.7353], ["N", 0.205, 0.2976, 0.7397], ["Zr", 0.9982, 0.3227, 0.6553], ["O", 0.0166, 0.6689, 0.6798], ["N", 0.3094, 0.8256, 0.6845], ["O", 0.1084, 0.529, 0.7932], ["Sc", 0.8218, 0.1803, 0.7175], ["Sc", 0.6823, 0.6601, 0.7088], ["N", 0.2861, 0.9417, 0.8473], ["N", 0.9562, 0.7324, 0.8413], ["O", 0.8227, 0.1589, 0.6329], ["Zr", 0.4046, 0.925, 0.8771], ["Zr", 0.1574, 0.246, 0.8718], ["N", 0.3472, 0.1822, 0.957], ["O", 0.0614, 0.7394, 0.7869], ["O", 0.1027, 0.5735, 0.9187], ["O", 0.5317, 0.3652, 0.9106], ["N", 0.7518, 0.2278, 0.9182], ["Zr", 0.6864, 0.5044, 0.6512], ["O", 0.5278, 0.8092, 0.7445], ["O", 0.8175, 0.347, 0.8548], ["Sc", 0.707, 0.0303, 0.9404], ["Sc", 0.809, 0.9722, 0.6585], ["Sc", 0.6866, 0.3685, 0.8182], ["O", 0.852, 0.6434, 0.6285], ["O", 0.6569, 0.8472, 0.6297], ["O", 0.1322, 0.4792, 0.6832], ["Zr", 0.233, 0.0331, 0.9298], ["N", 0.1693, 0.3635, 0.9571], ["O", 0.8737, 0.1654, 0.9632], ["Zr", 0.6273, 0.8102, 0.8739], ["Zr", 0.1924, 0.6686, 0.6573], ["Sc", 0.1625, 0.1535, 0.6528], ["N", 0.5909, 0.0147, 0.8573], ["O", 0.6644, 0.3559, 0.9641], ["O", 0.1415, 0.8419, 0.9575], ["Zr", 0.7817, 0.1674, 0.878], ["Zr", 0.323, 0.1303, 0.8318], ["Sc", 0.2028, 0.5412, 0.8855], ["N", 0.9432, 0.185, 0.8527], ["N", 0.692, 0.5064, 0.8501], ["N", 0.7774, 0.7656, 0.673], ["O", 0.8369, 0.6718, 0.9619], ["O", 0.6551, 0.0775, 0.7395], ["N", 0.533, 0.5247, 0.6339], ["O", 0.5463, 0.0397, 0.9595], ["O", 0.0178, 0.4871, 0.632], ["Zr", 0.9256, 0.0488, 0.8194], ["Zr", 0.6468, 0.1445, 0.6596], ["O", 0.2073, 0.4331, 0.8459], ["O", 0.6789, 0.8407, 0.9599], ["Zr", 0.7744, 0.7024, 0.8246], ["N", 0.1772, 0.1485, 0.908], ["N", 0.62, 0.6652, 0.8999], ["O", 0.3125, 0.1412, 0.6324], ["O", 0.829, 0.3069, 0.6814], ["Zr", 0.5174, 0.682, 0.6532], ["Zr", 0.9934, 0.6496, 0.9401], ["N", 0.3748, 0.7967, 0.8081], ["Zr", 0.0926, 0.116, 0.7184], ["Zr", 0.5351, 0.004, 0.8143], ["Zr", 0.971, 0.8143, 0.6554], ["Sc", 0.3288, 0.9939, 0.6583], ["O", 0.3908, 0.7347, 0.8784], ["O", 0.4011, 0.0409, 0.9101], ["O", 0.4914, 0.1072, 0.6865], ["O", 0.8972, 0.3803, 0.7378], ["O", 0.0282, 0.247, 0.7982], ["Zr", 0.8931, 0.5029, 0.7061], ["Zr", 0.4957, 0.9413, 0.7133], ["O", 0.4784, 0.5962, 0.695], ["Zr", 0.8924, 0.5677, 0.8677], ["O", 0.3669, 0.2854, 0.8577], ["O", 0.1657, 0.8195, 0.6327], ["O", 0.544, 0.6441, 0.8426], ["Zr", 0.7303, 0.9281, 0.7606], ["N", 0.345, 0.6599, 0.6341], ["N", 0.1005, 0.9577, 0.7378], ["O", 0.7293, 0.9781, 0.9013], ["O", 0.2292, 0.5493, 0.7402], ["O", 0.6692, 0.3318, 0.633], ["O", 0.7655, 0.7795, 0.7405], ["O", 0.2425, 0.2749, 0.687], ["O", 0.3144, 0.8593, 0.741], ["Zr", 0.5753, 0.2319, 0.9329], ["O", 0.8451, 0.3594, 0.8006], ["O", 0.9734, 0.1477, 0.6808], ["N", 0.6637, 0.997, 0.6839], ["O", 0.795, 0.8776, 0.8479], ["O", 0.7113, 0.0179, 0.7978], ["Sc", 0.6653, 0.6642, 0.9407], ["O", 0.1373, 0.3004, 0.6309], ["Zr", 0.275, 0.4504, 0.7081], ["Zr", 0.9962, 0.3747, 0.8299], ["Sc", 0.3244, 0.3482, 0.9336], ["O", 0.9016, 0.075, 0.7373], ["O", 0.4933, 0.0206, 0.6316], ["Sc", 0.9423, 0.8072, 0.7628], ["Zr", 0.1777, 0.3977, 0.7728], ["O", 0.0459, 0.3308, 0.8974], ["O", 0.9627, 0.4831, 0.9645], ["O", 0.7075, 0.4925, 0.6946], ["O", 0.7779, 0.5556, 0.7913], ["O", 0.4928, 0.5152, 0.9599], ["O", 0.361, 0.5367, 0.7885], ["Sc", 0.3436, 0.7225, 0.7655], ["Zr", 0.528, 0.478, 0.8769], ["N", 0.8467, 0.872, 0.7923], ["Zr", 0.144, 0.7498, 0.8256], ["Zr", 0.9376, 0.5286, 0.7736], ["N", 0.0855, 0.5813, 0.8528], ["N", 0.9824, 0.978, 0.6336], ["O", 0.8964, 0.6483, 0.9065], ["N", 0.504, 0.1765, 0.8108]]}, "definitions": "The barrier for holes is the channel's valence edge less the insulator's, and that for electrons is the insulator's conduction edge less the channel's. By our own rule, the glass's valence edge passes over one filled level for every 20 anions, which in oxides usually puts it 0.2 to 0.7 eV under the highest, and with nitrogen can put it further. Its conduction edge passes over up to as many empty levels that are spread over fewer than ten atoms.", "notes_on_the_results": {"known_limit": "Against 12 measured cases on GaN and SiC, ten of this method's conduction edges were within about 0.8 eV, as often high as low. MgO's was about 3 eV too low, and that of an oxide of Al and Ti 1.5 eV too high. So a change in the barrier for electrons between insulators was no better than predicting none. "}, "run_times": ["r²SCAN and HSE06 on the channel's crystal (4 atoms): 11 s on 16 vCPUs (Intel Xeon).", "melt, quench and vibrations of the glass with PET-MAD, 6 runs (104 atoms): 1,438 to 1,556 s each on 4 vCPUs (AMD EPYC).", "r²SCAN relaxation of the glass in the DFT code, 6 runs (104 atoms): 113 to 595 s each on 16 vCPUs (AMD EPYC, Intel Xeon).", "levels of the glass in the DFT code, once with HSE06 and twice with dielectric-dependent PBE0, 6 runs (104 atoms): 227 to 418 s each on 16 vCPUs (AMD EPYC, Intel Xeon).", "melt and quench of the insulator on the channel with PET-MAD, 10 runs (288 atoms): 774 to 1,894 s each on 16 vCPUs (AMD EPYC).", "r²SCAN relaxation of the stack in the DFT code, 10 runs (378 atoms): 366 to 869 s each on 16 vCPUs (AMD EPYC, Intel Xeon)."]}